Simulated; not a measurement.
{"formula": "V(SO4)F3", "space_group": "Pbcn", "property": "relaxed structure and formation energy", "method": {"name": "r²SCAN+rVV10", "program": "dft", "known_error": "On crystals of molecules or chains in our tests, it missed measured formation enthalpies by 0.07 eV per atom and volumes by 3% on average; but in 131 F-rich crystals, r²SCAN+rVV10, mostly without a U, made every volume smaller than the measured one, by 6% on average. Its competing phases and elements may have used any of our builds. Put on one zero, their energies agreed within 0.13 meV per atom in nine of ten, but about one magnetic run in fifty ended in another state."}, "notes": ["A learned potential took the relaxation's first steps, and DFT finished it. No distortion of lower symmetry was looked for, except any that an order of spins or orbitals brings, so the crystal may be unstable against one.", "The hull is built from a list of measured and predicted phases of these elements, in the same method. Most of those were relaxed by a learned potential and then loosely by DFT, which in a few left the potential's cell as it was.", "In our tests the cohesive energies of 22 transition metals missed by 0.4 eV per atom on average, and a compound carries its elements' errors in proportion.", "A label such as O1 counts that element's sites, in the structure's order.", "Our list of phases has no other structure of this formula, so none was compared."], "caution": "Some of these results are doubtful; see the notes after them.", "values": {"formation_energy_eV_per_atom": -2.045, "energy_above_hull_meV_per_atom": 106, "cohesive_energy_eV_per_atom": 4.5, "band_gap_eV": 1.05, "gap_is_direct": false, "least_direct_gap_eV": 1.1, "density_g_per_cm3": 2.64, "volume_Å3_per_atom": 14.26, "magnetic_order": "none", "dimensions_of_bonding": 1, "is_polar": false, "nearest_neighbours_Å": {"S–O": 1.42, "V–F": 1.73}, "neighbours": {"V": "4 F (2 at 1.73 and 2 at 1.92 Å) and 2 O at 1.83 Å [VF₄O₂ octahedron, uneven bonds]", "S": "4 O (2 at 1.42 and 2 at 1.57 Å)", "O1": "1 S at 1.57 Å and 1 V at 1.83 Å (S–O–V 134°)", "O2": "1 S at 1.42 Å", "F1": "2 V at 1.92 Å (133° apart)", "F2": "1 V at 1.73 Å"}, "shortest_distances_of_other_pairs_Å": {"V–V": 3.52}, "lowest_mixture_of_other_formulas": [{"formula": "SO2F2", "space_group": "P4_12_12", "share_of_atoms": 0.333, "formation_energy_eV_per_atom": -1.669, "structure_is_from": "the Materials Project"}, {"formula": "V2O3(SO4)2", "space_group": "P2_1/c", "share_of_atoms": 0.333, "formation_energy_eV_per_atom": -1.893, "structure_is_from": "the Materials Project"}, {"formula": "VOF3", "space_group": "P-1", "share_of_atoms": 0.333, "formation_energy_eV_per_atom": -2.891, "structure_is_from": "our own calculations"}], "energy_above_that_mixture_meV_per_atom": 106}, "structure": {"cell": {"a": 10.364, "b": 7.034, "c": 7.043}, "sites": [["V", "4a", 0, 0, 0], ["S", "4c", 0, 0.3672, 0.25], ["O", "8d", 0.059, 0.2211, 0.1049], ["O", "8d", 0.1037, 0.4661, 0.3372], ["F", "4c", 0, 0.8909, 0.25], ["F", "8d", 0.1572, 0.0737, 0.4654]], "relaxed_in": "r²SCAN+rVV10", "before_relaxation": {"source": "a calculated one from the Alexandria database", "space_group": "Pbcn", "cell": {"a": 10.811, "b": 7.521, "c": 7.213}, "sites": [["V", "4a", 0, 0, 0], ["S", "4c", 0, 0.3503, 0.25], ["O", "8d", 0.0542, 0.2128, 0.1035], ["O", "8d", 0.1019, 0.4429, 0.331], ["F", "4c", 0, 0.8973, 0.25], ["F", "8d", 0.1556, 0.0646, 0.4668]]}}, "notes_on_the_results": {"notes": ["Through its 2 O and 4 F, V shares corners with 2 V (V–F–V 133°) and 2 S. Through its 4 O, S shares corners with 2 V.", "The strongest bonds, judged by their lengths, form chains, and the shortest contact between those is O–F at 2.74 Å.", "The formation energy is relative to bcc V, orthorhombic S₈, O₂ molecules and F₂ molecules.", "No moments survive from a start with parallel spins.", "The band gap is indirect, from Γ to the zone-boundary point k = (0, 0.5, 0). The least direct gap lies at Γ. Here k is in the reciprocal axes of the conventional cell.", "At its size, the gap in r²SCAN+rVV10 is typically 20 to 40% too narrow, by our tests, and can be under half the real one."]}, "run_times": {"relaxation_and_ground_state": ["The learned potential PET-OMat, first guess at the structure, which DFT may not use (36 atoms): 11 s on 4 vCPUs (AMD EPYC).", "r²SCAN+rVV10 single point (36 atoms, 18 k-points, spin-polarised): 10 s on 16 vCPUs (AMD EPYC).", "r²SCAN+rVV10 relaxation, 3 runs (36 atoms): from 14 s (36 k-points, 2 steps) to 37 s (36 k-points, 10 steps) on 16 vCPUs (AMD EPYC), summing to 67 s.", "r²SCAN+rVV10 single point with band energies, 3 runs (36 atoms, 24 k-points): from 8 s (bands at 8 k-points) to 21 s (bands at 33 k-points) on 16 vCPUs (AMD EPYC), summing to 50 s.", "Together these used 35 vCPU-minutes."]}}